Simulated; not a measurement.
{"formula": "Cu15ZnAl4", "space_group": "P4/mmm", "property": "orbital make-up of the electronic states", "method": {"name": "r²SCAN, with Löwdin's projections of the states", "program": "our DFT code", "known_error": "In our tests on 61 crystals, our DFT code and VASP agreed within 0.05 eV on a centre and 1 point on a share nine times in ten, but another choice of orbitals often changes a share by 10 to 60% of itself, and typically moves a centre by 0.1 eV, or by 0.3 for an early metal's d and 0.7 for a metal's p."}, "notes": ["Our DFT code projects the states on free atoms' orbitals, made orthogonal by Löwdin's method, and our own script averages over energy, so counts and shares are approximate.", "A shell's centre is the mean energy of the middle 80% of its filled states, over all its element's atoms, and its marks are the means around their 10% and 90% points. Its count includes its share of the bonds, so a formally empty shell has one too.", "In our tests against measurement (in arXiv:1505.05245 and arXiv:2007.11150), r²SCAN put the d states of Zn and Cd 1.6 to 3.2 eV too high.", "Energies are from the Fermi level, and states are counted down to −12 eV, or −17 for Zn 3d and Al 3p. A shell may have gaps between its marks, so its centre is a mean and needn't be a level. Weight in a distant band can pull a mark far out, and the centre too.", "Densities of states are of both spins, and are converged to about 5%, except beside narrow peaks and in dips. Those at the Fermi level are averaged over about 0.1 eV, so beside a steep edge they take in its tail."], "caution": "Some of these results are doubtful; see the notes after them.", "structure": {"cell": {"a": 3.654, "c": 18.038}, "sites": [["Cu", "1a", 0, 0, 0], ["Cu", "2e", 0, 0.5, 0.5], ["Cu", "2g", 0, 0, 0.1993], ["Cu", "2g", 0, 0, 0.3997], ["Cu", "4i", 0, 0.5, 0.0996], ["Cu", "4i", 0, 0.5, 0.2995], ["Zn", "1c", 0.5, 0.5, 0], ["Al", "2h", 0.5, 0.5, 0.1992], ["Al", "2h", 0.5, 0.5, 0.3998]], "relaxed_in": "r²SCAN", "starting_structure": "a calculated one from the Alexandria database"}, "values": {"filled_shells": {"Cu 3d": {"electrons_per_atom": 9.8, "centre_eV": -3.45, "lower_mark_eV": -4.8, "upper_mark_eV": -2.3}, "Zn 3d": {"electrons_per_atom": 10.0, "centre_eV": -7.69, "lower_mark_eV": -7.9, "upper_mark_eV": -7.0}, "Al 3p": {"electrons_per_atom": 2.8, "centre_eV": -4.12, "lower_mark_eV": -7.7, "upper_mark_eV": -0.5}}, "states_at_the_fermi_level_per_eV_per_atom": 0.28, "mean_states_per_eV_per_atom_in_ranges_from_the_fermi_level": {"−1.5 to 0 eV": 0.33, "−0.3 to 0 eV": 0.32, "0 to 0.3 eV": 0.26, "0 to 1.5 eV": 0.23}, "shares_at_the_fermi_level_percent": {"Al 3p": 33, "Cu 3d": 25, "the rest": 41}, "states_at_the_fermi_level_per_eV_per_atom_of_its_element": {"Cu 3d": 0.095, "Zn 3d": 0.007, "Al 3p": 0.47}}, "ground_state": {"method": "r²SCAN", "program": "our DFT code", "energy_above_hull_meV_per_atom": 8, "magnetic_order": "none"}, "notes_on_the_results": {"notes": ["Within 1.5 eV of the Fermi level the density of states, per eV and atom and averaged over about 0.1 eV, is highest (0.42) at −1.00 eV. Within 1.5 eV of the Fermi level it is lowest (0.16) at the upper end of that range.", "The rest of the states lies in shells that aren't named, such as most elements' outer s, or in no orbital, as between the atoms. At the Fermi level it is so large that the named shells are a poor description. Most metals' empty p shells aren't projected on, so their neighbours' counts and shares take in part of that weight."]}, "run_times": {"this_property": ["Our DFT code, r²SCAN single point with density of states (20 atoms, 300 k-points, 1,296-point k-mesh for the density of states): 38 s on 16 vCPUs (AMD EPYC)."]}}